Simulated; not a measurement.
{"formula": "Ca2Au5Si", "space_group": "I4mm", "property": "relaxed structure and formation energy", "method": {"name": "r²SCAN", "program": "our DFT code", "known_error": "On alloys and other crystals with few anions or none in our tests, it missed measured formation enthalpies by 0.05 eV per atom and volumes by 1.5% on average. Its competing phases and elements may have used any of our builds. Put on one zero, their energies agreed within 0.13 meV per atom in nine of ten, but about one magnetic run in fifty ended in another state."}, "notes": ["A learned potential took the relaxation's first steps, and DFT finished it. No distortion of lower symmetry was looked for, except any that an order of spins or orbitals brings, so the crystal may be unstable against one.", "The values with spin–orbit coupling rest on a further run, with no atom moved. All the others leave it out. In our tests on six compounds, our DFT code and VASP differed by 0.01 eV per atom on average in the coupling's effect on the formation energy.", "The hull is built from a list of measured and predicted phases of these elements, in the same method. Most of those were relaxed by a learned potential and then loosely by DFT, which in a few left the potential's cell as it was.", "In our tests the cohesive energies of 22 transition metals missed by 0.4 eV per atom on average, and a compound carries its elements' errors in proportion.", "The states at the Fermi level are averaged over about 0.1 eV.", "A label such as Au1 counts that element's sites, in the structure's order.", "The formation energy is relative to fcc Ca, fcc Au and diamond Si.", "Our list of phases has no other structure of this formula, so none was compared."], "caution": "Some of these results are doubtful; see the notes after them.", "structure": {"cell": {"a": 6.154, "c": 9.808}, "sites": [["Ca", "4b", 0, 0.5, 0], ["Au", "2a", 0, 0, 0.0816], ["Au", "8c", 0.2405, 0.2405, 0.2594], ["Si", "2a", 0, 0, 0.845]], "relaxed_in": "r²SCAN", "before_relaxation": {"source": "a calculated one from the Alexandria database", "space_group": "I4mm", "cell": {"a": 6.229, "c": 9.838}, "sites": [["Ca", "4b", 0, 0.5, 0], ["Au", "2a", 0, 0, 0.0813], ["Au", "8c", 0.2414, 0.2414, 0.2586], ["Si", "2a", 0, 0, 0.8438]]}}, "values": {"formation_energy_eV_per_atom": -0.541, "energy_above_hull_meV_per_atom": 104, "cohesive_energy_eV_per_atom": 3.78, "band_gap_eV": 0.0, "states_at_fermi_level_per_eV_per_atom": 0.28, "unenhanced_sommerfeld_coefficient_mJ_per_K2_per_mol_of_atoms": 0.66, "density_g_per_cm3": 9.77, "volume_Å3_per_atom": 23.21, "magnetic_order": "none", "formation_energy_with_spin_orbit_eV_per_atom": -0.551, "band_gap_with_spin_orbit_eV": 0.0, "states_at_fermi_level_with_spin_orbit_per_eV_per_atom": 0.3, "dimensions_of_bonding": 3, "is_polar": true, "nearest_neighbours_Å": {"Au–Si": 2.32, "Ca–Au": 3.18}, "neighbours": {"Ca": "10 Au (2 at 3.18, 4 at 3.21 and 4 at 3.35 Å) and 2 Si at 3.43 Å", "Au1": "1 Si at 2.32 Å, 4 Au at 2.72 Å and 4 Ca at 3.18 Å", "Au2": "1 Si at 2.41 Å, 5 Au (1 at 2.72, 2 at 2.96 and 2 at 3.19 Å) and 4 Ca (2 at 3.21 and 2 at 3.35 Å)", "Si": "5 Au (1 at 2.32 and 4 at 2.41 Å) and 4 Ca at 3.43 Å"}, "lowest_mixture_of_other_formulas": [{"formula": "Ca3Au9Si2", "space_group": "Pnnm", "share_of_atoms": 0.7, "formation_energy_eV_per_atom": -0.593, "structure_is_by_analogy": true}, {"formula": "CaAu2", "space_group": "Imma", "share_of_atoms": 0.15, "formation_energy_eV_per_atom": -0.763, "structure_is_from": "the Materials Project"}, {"formula": "Ca2Au3Si", "space_group": "Cm", "share_of_atoms": 0.15, "formation_energy_eV_per_atom": -0.764, "structure_is_by_analogy": true}], "energy_above_that_mixture_meV_per_atom": 104}, "notes_on_the_results": {"notes": ["In a separate calculation of its elastic constants at 0 K, a strain lowered the structure's energy, so it came out mechanically unstable. These values are for it undistorted.", "No lower state came from starting with parallel spins."]}, "run_times": {"relaxation_and_ground_state": ["The learned potential PET-MAD, first guess at the structure, which DFT may not use (8 atoms): 12 s on 4 vCPUs (AMD EPYC).", "Our DFT code, r²SCAN single point, 5 runs (8 atoms): from 8 s (200 k-points, light settings) to 35 s (8×8×8 k-mesh) on 4 vCPUs, summing to 1.8 min.", "Our DFT code, r²SCAN relaxation (8 atoms, 200 k-points, 6 steps): 16 s on 4 vCPUs (AMD EPYC).", "Our DFT code, r²SCAN relaxation (8 atoms, 8×8×8 k-mesh, 6 steps): 16 s on 16 vCPUs (AMD EPYC).", "Our DFT code, r²SCAN single point with band energies (8 atoms, 245 k-points, bands at 114 k-points): 24 s on 4 vCPUs (AMD EPYC).", "Our DFT code, r²SCAN single point with density of states (8 atoms, 5×5×5 k-mesh, 10×10×10 k-mesh for the density of states): 21 s on 4 vCPUs (AMD EPYC).", "Our DFT code, r²SCAN+SOC single point with density of states (8 atoms, 5×5×5 k-mesh, 10×10×10 k-mesh for the density of states): 25 s on 16 vCPUs (AMD EPYC).", "Together these used 23 vCPU-minutes."]}}